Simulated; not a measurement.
{"formula": "SrCaZnSb2", "space_group": "Cmc2_1", "property": "Pockels effect", "method": {"name": "r²SCAN perturbation theory for χ⁽²⁾, the Raman tensors and the Born charges, and r²SCAN+rVV10 finite displacements for the vibrations at Γ, in a clamped cell at 0 K and at low optical frequency", "program": "The DFT code, with our own scripts for combining those by Veithen, Gonze and Ghosez's formula", "known_error": "The error of these figures isn't known, since our tests against measurement counted no such run."}, "notes": ["If spin–orbit coupling, which this response leaves out, makes the real gap narrower than r²SCAN's is without it, the electrons' response is probably larger, and if it closes or inverts the gap these values don't hold.", "The remaining notes are on the crystal's structure and ground state.", "With spin–orbit coupling a gap in r²SCAN+rVV10 is usually too narrow, so it needn't be nearer the real one than the gap without."], "caution": "Some of these results are doubtful; see the notes after them.", "structure": {"cell": {"a": 4.585, "b": 17.621, "c": 7.234}, "sites": [["Sr", "4a", 0, 0.202, 0], ["Ca", "4a", 0, 0.0168, 0.282], ["Zn", "4a", 0, 0.41, 0.1233], ["Sb", "4a", 0, 0.1629, 0.5261], ["Sb", "4a", 0, 0.4365, 0.5027]], "relaxed_in": "r²SCAN+rVV10", "starting_structure": "a calculated one from the Open Quantum Materials Database"}, "values": {"largest_r_pm_per_V": null, "largest_n3r_pm_per_V": null, "largest_n3r_over_the_permittivity_along_the_field_pm_per_V": null}, "ground_state": {"method": "r²SCAN+rVV10", "program": "dft", "energy_above_hull_meV_per_atom": 0, "magnetic_order": "none"}, "notes_on_the_results": {"notes": ["This run failed a check, so its figures are only in these notes, as calculated, and aren't given as values. In r²SCAN+rVV10 the least direct gap is only 0.69 eV, under our limit of 0.7 eV, below which a response of third order depends strongly on the gap, and may not be converged.", "The electrons' response keeps r²SCAN's own gap, which is about 0.4 eV on its k-mesh, though a mesh can miss the band edges. The cell is clamped, as above its acoustic resonances, so the part that a piezoelectric strain adds is left out.", "r in pm/V, with its electrons' and its ions' parts in brackets, and x, y and z along a, b and c: r₃₃ = −3.39 (−5.57, +2.18), r₁₃ = −2.65 (−2.47, −0.18), r₅₁ = −2.63 (−2.59, −0.04), r₄₂ = +0.40 (−0.07, +0.47), r₂₃ = +0.06 (−0.07, +0.13), and symmetry gives the rest.", "The largest coefficient for any polarisation of the light and direction of the field is 4.03 pm/V, for light polarised at θ = 40° from z and φ = 0° from x, and a field at θ = 40° from z and φ = 0° from x. The clamped permittivity along that field is 18.6.", "Of that coefficient, taken as positive, the electrons give +4.92 pm/V and the ions −0.89. The ions' largest parts come from the vibrations at 78 cm⁻¹ (+0.70 pm/V, with its kinetic energy 73% on Sb, 13% on Ca and 11% on Zn), 140 cm⁻¹ (−0.57 pm/V, with 33% on Sr, 27% on Zn, 24% on Sb and 16% on Ca) and 55 cm⁻¹ (+0.56 pm/V, with 67% on Sr, 17% on Zn and 13% on Sb).", "The electrons' refractive index n at low frequency is 3.347 for light polarised along a, 3.218 along b and 3.269 along c. A field E changes the refractive index n by −n³rE/2.", "The product n³r reaches 145 pm/V, for about the same light and field as r.", "The ratio of n³r to the clamped permittivity along the field reaches 7.99 pm/V, for light polarised at θ = 44° from z and φ = 0° from x, and a field at θ = 52° from z and φ = 0° from x. There n is 3.306, the clamped permittivity is 17.8, and r is 3.94 pm/V, of which the electrons give +4.55 pm/V and the ions −0.61. The ions' largest parts come from the vibrations at 78 cm⁻¹ (+0.52 pm/V, with its kinetic energy 73% on Sb, 13% on Ca and 11% on Zn) and 55 cm⁻¹ (+0.45 pm/V, with 67% on Sr, 17% on Zn and 13% on Sb).", "The remaining notes are on the crystal's structure and ground state.", "In r²SCAN+rVV10, a gap as narrow as this crystal's is often half the real one, or less."]}, "run_times": {"this_property": ["r²SCAN DFPT Raman tensors and χ⁽²⁾ with their ground state (10 atoms, 36 k-points, 972-point k-mesh for the density and further k-points of its own for the field's response): 14 min on 16 vCPUs (AMD EPYC).", "r²SCAN+rVV10 finite-difference Γ-point phonons with their ground state (10 atoms, 160 k-points): 2.6 min on 16 vCPUs (AMD EPYC).", "r²SCAN DFPT permittivity and Born charges with their ground state (10 atoms, 160 k-points, 630-point k-mesh for the density and further k-points of its own for the field's response): 1.7 min on 16 vCPUs (AMD EPYC).", "Together these used 4.9 vCPU-hours."]}}